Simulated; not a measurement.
{"formula": "W3Si4", "space_group": "I4/mmm", "property": "electric field gradients and quadrupole couplings", "method": {"name": "r²SCAN", "program": "dft", "known_error": "In our tests on 74 crystals, 83 quadrupole couplings of various elements lay typically 10% from the measured ones, and within 25% four times in five, though small ones can be far off."}, "notes": ["The gradients are for atoms at rest. Vzz is the tensor's principal value of largest size. A site's number counts its element's sites in the structure's order.", "Spin–orbit coupling is left out, which can move the gradients at and beside W. In our tests it moved some heavy elements' by next to nothing, and Bi's in Bi₂Se₃ by over half.", "We haven't compared a gradient at W1 and W2 with measurement, so the known error doesn't cover it."], "caution": "Some of these results are doubtful; see the notes after them.", "values": {"sites": {"W1": {"Vzz_1e21_V_per_m2": -15.6, "asymmetry": 0.0}, "W2": {"Vzz_1e21_V_per_m2": -4.67, "asymmetry": 0.0}, "Si1": {"Vzz_1e21_V_per_m2": -1.04, "asymmetry": 0.0, "Vzz_axis": "along c (towards a neighbouring W)"}, "Si2": {"Vzz_1e21_V_per_m2": -1.62, "asymmetry": 0.0, "Vzz_axis": "along c (along its bonds to Si and W)"}}}, "structure": {"cell": {"a": 3.183, "c": 18.991}, "sites": [["W", "2a", 0, 0, 0], ["W", "4e", 0, 0, 0.2949], ["Si", "4e", 0, 0, 0.1405], ["Si", "4e", 0, 0, 0.4312]], "relaxed_in": "r²SCAN", "starting_structure": "a calculated one from the Alexandria database"}, "ground_state": {"method": "r²SCAN", "program": "dft", "energy_above_hull_meV_per_atom": 0, "magnetic_order": "none"}, "notes_on_the_results": {"notes": ["By Löwdin's projections, Si1's p orbital along the axis of Vzz holds 1.01 electrons, and the two across it 0.91 each on average; Si2's p orbital along the axis of Vzz holds 0.96 electrons, and the two across it 0.90 each on average. These counts move charge from anions to cations, so they compare only between sites with like neighbours, and to about 0.03 electron. In our tests an imbalance of under 0.2 electron followed the gradient poorly.", "At W1 and W2, a coarser mesh of k-points may change the gradient by up to a quarter, or by 0.04 × 10²¹ V/m² where it is small."]}, "run_times": {"this_property": ["r²SCAN single point with electric field gradients (7 atoms, 3,888 k-points): 8 s on 16 vCPUs (AMD EPYC).", "r²SCAN single point with electric field gradients (7 atoms, 2,048 k-points): 10 s on 4 vCPUs (AMD EPYC).", "r²SCAN single point (7 atoms, 1,024 k-points): 8 s on 4 vCPUs (AMD EPYC).", "Together these used 3.3 vCPU-minutes."]}}